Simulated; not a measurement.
{"formula": "Mn2PdAu5", "space_group": "Pbam", "property": "electric field gradients and quadrupole couplings", "method": {"name": "r²SCAN", "program": "our DFT code", "known_error": "These runs use our DFT code's usual PAW data, as the ground state did."}, "notes": ["The gradients are for atoms at rest. Vzz is the tensor's principal value of largest size. A coupling is the size of eQVzz/h, for the isotope's tabulated quadrupole moment Q (Stone, IAEA, INDC(NDS)-0833, 2021). A site's number counts its element's sites in the structure's order.", "Spin–orbit coupling is left out, which can move the gradients at and beside Au. In our tests it moved some heavy elements' by next to nothing, and Bi's in Bi₂Se₃ by over half.", "The remaining notes are on the crystal's structure and ground state.", "A non-collinear magnetic order, of which none was calculated, may be lower.", "r²SCAN can give a metal moments that are too large, or that the real one lacks, and can choose the wrong order."], "caution": "Some of these results are doubtful; see the notes after them.", "structure": {"cell": {"a": 5.734, "b": 11.406, "c": 4.069}, "sites": [["Mn", "4g", 0.2447, 0.1217, 0], ["Pd", "2b", 0, 0, 0.5], ["Au", "2d", 0, 0.5, 0.5], ["Au", "4g", 0.245, 0.8765, 0], ["Au", "4h", 0.002, 0.2492, 0.5]], "relaxed_in": "r²SCAN", "starting_structure": "a calculated one from the Alexandria database"}, "values": {"sites": {"Mn": {"Vzz_1e21_V_per_m2": -0.27, "asymmetry": 0.31, "isotope": "55Mn", "quadrupole_coupling_size_MHz": 2.17, "highest_NQR_line_MHz": 0.639}, "Pd": {"Vzz_1e21_V_per_m2": -3.3, "asymmetry": 0.02, "isotope": "105Pd", "quadrupole_coupling_size_MHz": 52.7, "highest_NQR_line_MHz": 15.8}, "Au1": {"Vzz_1e21_V_per_m2": -7.26, "asymmetry": 0.43, "isotope": "197Au", "quadrupole_coupling_size_MHz": 96.0, "highest_NQR_line_MHz": 49.5}, "Au2": {"Vzz_1e21_V_per_m2": -7.29, "asymmetry": 0.28, "Vzz_axis": "along c", "isotope": "197Au", "quadrupole_coupling_size_MHz": 96.4, "highest_NQR_line_MHz": 48.8}, "Au3": {"Vzz_1e21_V_per_m2": -6.52, "asymmetry": 0.32, "isotope": "197Au", "quadrupole_coupling_size_MHz": 86.2, "highest_NQR_line_MHz": 43.8}}}, "ground_state": {"method": "r²SCAN", "program": "our DFT code", "energy_above_hull_meV_per_atom": 25, "magnetic_order": "antiferromagnetic"}, "notes_on_the_results": {"notes": ["At Au1, a coarser mesh of k-points changes the gradient by 6%.", "By Löwdin's projections in our DFT code, Au1's d orbitals hold 9.73 electrons, and dxy + dx²−y² − (dxz + dyz)/2 − dz² is 0.00, with z along the axis of Vzz; Au2's d orbitals hold 9.73 electrons, and dxy + dx²−y² − (dxz + dyz)/2 − dz² is 0.00, with z along the axis of Vzz; Au3's d orbitals hold 9.73 electrons, and dxy + dx²−y² − (dxz + dyz)/2 − dz² is 0.00, with z along the axis of Vzz. These counts move charge from anions to cations, so they compare only between sites with like neighbours, and to about 0.03 electron. A positive imbalance makes Vzz more positive, but uneven p orbitals, which aren't counted, often outweigh it.", "The gradient at Pd is what is left of large parts that cancel. In our repeats of gradients over 0.3 × 10²¹ V/m² that passed our other checks, our DFT code's and VASP's sizes differed by over a quarter at 3 of 36 sites of Pd.", "The gradient at Au1, Au2 and Au3 is less sure than the known error says. Those of linear gold(I) were 11 to 38% too small, and those of square-planar gold(III) up to 1.9 mm/s off, most of all where the measured one is near zero.", "At Mn and Pd, a coarser mesh of k-points may change the gradient by up to a quarter, or by 0.04 × 10²¹ V/m² where it is small.", "The gradients are those of the magnetic state, whose order, uneven filling of the orbitals or slight distortion can give a site a gradient or an asymmetry that the structure's symmetry forbids. Where it makes a site's atoms differ, the largest is given. Vzz runs from −7.26 to −6.73 at Au1, from −7.29 to −7.05 at Au2, from −6.52 to −5.99 at Au3, from −0.27 to +0.18 at Mn and from −3.30 to −3.12 at Pd. An NQR line leaves out the hyperfine field of that order, which would split it."]}, "run_times": {"this_property": ["Our DFT code, r²SCAN single point with electric field gradients (32 atoms, 192 k-points, spin-polarised): 8.4 min on 16 vCPUs (Intel Xeon).", "Our DFT code, r²SCAN single point with electric field gradients on a coarser k-mesh as a check (32 atoms, 100 k-points, spin-polarised): 3.4 min on 16 vCPUs (Intel Xeon).", "Our DFT code, r²SCAN single point (32 atoms, 192 k-points, spin-polarised): 6.9 min on 16 vCPUs (Intel Xeon).", "Together these used 5.0 vCPU-hours."]}}